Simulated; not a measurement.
{"formula": "Ni21B6Sb2", "space_group": "Fm-3m", "property": "electric field gradients and quadrupole couplings", "method": {"name": "r²SCAN", "program": "our DFT code", "known_error": "In our tests on 74 crystals, none a known magnet or with a U, 83 quadrupole couplings lay typically 10% from the measured ones, but small ones can be far off, and in four salts with nearly degenerate d orbitals Fe's Mössbauer splittings were mostly 1.6 to 3 times too large."}, "notes": ["The gradients are for atoms at rest. Vzz is the tensor's principal value of largest size. A coupling is the size of eQVzz/h, for the isotope's tabulated quadrupole moment Q (Stone, IAEA, INDC(NDS)-0833, 2021). A site's number counts its element's sites in the structure's order.", "Spin–orbit coupling is left out, which can move the gradients at and beside Sb. In our tests it moved some heavy elements' by next to nothing, and Bi's in Bi₂Se₃ by over half.", "The gradients are those of the magnetic state, whose order, uneven filling of the orbitals or slight distortion can give a site a gradient or an asymmetry that the structure's symmetry forbids. Where it makes a site's atoms differ, the largest is given. An NQR line leaves out the hyperfine field of that order, which would split it.", "The remaining notes are on the crystal's structure and ground state.", "r²SCAN can give a metal moments that are too large, or that the real one lacks, and can choose the wrong order."], "caution": "Some of these results are doubtful; see the notes after them.", "structure": {"cell": {"a": 10.492}, "sites": [["Ni", "4a", 0, 0, 0], ["Ni", "32f", 0.3843, 0.3843, 0.3843], ["Ni", "48h", 0, 0.168, 0.168], ["B", "24e", 0.272, 0, 0], ["Sb", "8c", 0.25, 0.25, 0.25]], "relaxed_in": "r²SCAN", "starting_structure": "a measured one from the Crystallography Open Database"}, "values": {"sites": {"Ni1": {"Vzz_1e21_V_per_m2": 0.0}, "Ni2": {"Vzz_1e21_V_per_m2": 3.13, "asymmetry": 0.0, "isotope": "61Ni", "quadrupole_coupling_size_MHz": 12.3, "highest_NQR_line_MHz": 6.13}, "Ni3": {"Vzz_1e21_V_per_m2": -1.75, "asymmetry": 0.78, "isotope": "61Ni", "quadrupole_coupling_size_MHz": 6.86, "highest_NQR_line_MHz": 3.76}, "B": {"Vzz_1e21_V_per_m2": 0.3, "asymmetry": 0.0, "Vzz_axis": "along ⟨100⟩", "isotope": "11B", "quadrupole_coupling_size_MHz": 0.297, "highest_NQR_line_MHz": 0.148}, "Sb": {"Vzz_1e21_V_per_m2": 0.0}}}, "ground_state": {"method": "r²SCAN", "program": "our DFT code", "energy_above_hull_meV_per_atom": 0, "magnetic_order": "ferromagnetic"}, "notes_on_the_results": {"notes": ["Among the atoms of B, Vzz lies along 3 different directions.", "By Löwdin's projections, B's p orbital along the axis of Vzz holds 0.95 electrons, and the two across it 0.99 each on average. These counts move charge from anions to cations, so they compare only between sites with like neighbours, and to about 0.03 electron. In our tests an imbalance of under 0.2 electron followed the gradient poorly.", "The gradient at Ni2 and Ni3 is less sure than the known error says. In our repeats of gradients over 0.3 × 10²¹ V/m² that passed our other checks, our DFT code's and VASP's sizes differed by over a quarter at 17 of 48 sites of Ni and 12 of 44 of Ir, against 4% of all others.", "At Ni2 and Ni3, a coarser mesh of k-points may change the gradient by up to a quarter, or by 0.04 × 10²¹ V/m² where it is small."]}, "run_times": {"this_property": ["Our DFT code, r²SCAN single point with electric field gradients, 2 runs (29 atoms, spin-polarised): 47 s (6×6×6 k-mesh) and 50 s (7×7×7 k-mesh) on 16 vCPUs (AMD EPYC).", "Our DFT code, r²SCAN single point (29 atoms, 8×8×8 k-mesh, spin-polarised): 83 s on 16 vCPUs (AMD EPYC).", "Together these used 48 vCPU-minutes."]}}